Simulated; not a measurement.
{"formula": "Fe3Co5", "space_group": "P4/mmm", "property": "Bader charges", "method": {"name": "r²SCAN, with Bader's analysis of the density", "program": "our DFT code", "known_error": "In our tests on over 100 crystals, our DFT code's and VASP's mean charges of an element differed by 0.01 e in the median, and by about 0.3 e at most, in perchlorates, where our DFT code's match a calculation with all the electrons."}, "notes": ["Sites are numbered by element in the order of the structure's list, and are given only where an element's atoms differ by 0.05 e or more.", "A Bader charge is not an oxidation state: in a salt it's usually smaller, and in an alloy it also counts how the atoms share the space.", "Our own script averages the atoms' charges, and gives any maximum of the density on a bond between two like atoms of a non-metal or metalloid to those atoms.", "Electrons between the atoms, as in an electride, count as an atom's unless the density has a maximum there.", "The remaining notes are on the crystal's structure and ground state.", "r²SCAN puts the magnetic metals Cr, Fe and Co too low in energy beside many of their compounds, so one that has been made can seem unstable, most of all where that element is among its competing phases.", "r²SCAN can give a metal moments that are too large, or that the real one lacks, and can choose the wrong order."], "structure": {"cell": {"a": 5.65, "c": 2.832}, "sites": [["Fe", "1a", 0, 0, 0], ["Fe", "2f", 0, 0.5, 0], ["Co", "1c", 0.5, 0.5, 0], ["Co", "4k", 0.2507, 0.2507, 0.5]], "relaxed_in": "r²SCAN", "starting_structure": "a calculated one from the Alexandria database"}, "values": {"mean_charges_e": {"Fe": 0.26, "Co": -0.16}, "charges_of_unlike_sites_e": {"Co1": -0.02, "Co2": -0.19}, "mean_basin_volumes_Å3": {"Fe": 10.8, "Co": 11.6}}, "ground_state": {"method": "r²SCAN", "program": "our DFT code", "energy_above_hull_meV_per_atom": 17, "magnetic_order": "ferromagnetic"}, "run_times": {"this_property": ["Our DFT code, r²SCAN single point with Bader charges (8 atoms, 980 k-points, spin-polarised): 74 s on 4 vCPUs (AMD EPYC)."]}}